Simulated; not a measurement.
{"material": "amorphous SiO₂/largely crystalline HfO₂ with an oxide layer of 50% Ga and 50% Ta", "family": "dipole layers between amorphous silica and largely crystalline hafnia", "design": {"dopant": "Ta", "codopant": "Ga", "share": 50}, "added_cations_1e14_per_cm2": {"Ga": 3.63, "Ta": 3.63}, "method": "Learned potentials made this structure. NEP89 quenched the two films, and PET-MAD relaxed them, and then, with every mass set to 25 u, melted the middle of the stack at 5000 K, held it at 3200 K for 4.5 ps, cooled it to 1400 K in 9 ps and then to 100 K, and relaxed it. r²SCAN at 500 eV (PAW, Γ point, dipole correction) then relaxed it for up to 12 steps, towards 0.12 eV/Å. Atoms tagged 0 stayed where the potentials put them, and those tagged 2 moved as one body. The undoped stacks' and crystalline oxides' values were calculated beforehand in the DFT code, with the same PAW files. A threshold shift is the vacuum step of a blank, which is the same stack with a layer of HfO₂, less this stack's.", "check_against_measurements": "This method missed its check: for six elements, differences between mean shifts were 0.32 V off, where 0.25 was allowed and predicting no change gives 0.44. That supports a large change's direction, and not its size. The other quantities are unchecked. No measured shift was compared for Ga.", "limits": "There is no silicon channel, gate metal or fixed charge, and the layer was put at the interface by hand. The potentials have no explicit long-range electrostatics. PET-MAD's energies favour large dipoles more than r²SCAN's do, so it probably exaggerates differences between layers. The slab's free faces can set its gap. The melt's height is fixed by an assumed volume for each oxide, which the added thickness mostly repeats.", "note": "This is one small glass. Its step scatters from glass to glass by 0.6 to 1.2 V, depending on the layer, so only the mean of many is a prediction. A state's shares are as the DFT code divides it among the atoms, and another division would give other shares.", "zero_of_the_shifts": "The blank only adds HfO₂ to HfO₂, which should shift nothing, yet its vacuum step lies 0.26 ± 0.05 V from that of the stack with no layer, for an unknown cause. So the zero of these shifts is unsure by about that much, and those from the blank were mostly more negative than the measured ones.", "threshold_shift_of_all_cells_V": {"mean": 0.022, "standard_error": 0.058, "cells": 127, "mean_from_the_stack_with_no_layer": 0.29}, "r2SCAN": {"vacuum_step_hafnia_less_silica_eV": -1.312, "slab_gap_eV": 3.923, "highest_filled_state_shares": {"O": 0.94, "Si": 0.0, "Hf": 0.05, "Ta": 0.0, "Ga": 0.01}, "lowest_empty_state_shares": {"O": 0.35, "Si": 0.01, "Hf": 0.09, "Ta": 0.54, "Ga": 0.01}, "threshold_shift_V": 0.305, "largest_force_left_eV_per_angstrom": 0.046, "dopants": {"Ga": {"effective_coordination_number": 4.48, "oxygen_bond_angstrom": 1.898, "share_of_its_oxygens_on_Si": 0.24, "share_of_its_oxygens_on_Hf": 0.76}, "Ta": {"effective_coordination_number": 4.83, "oxygen_bond_angstrom": 1.919, "share_of_its_oxygens_on_Si": 0.48, "share_of_its_oxygens_on_Hf": 0.57}}, "Si_O_Si_bridges": 40, "oxygens_on_one_Si": 16, "O_O_bonds": 0}, "structure_from_the_learned_potentials": {"cell_angstrom": [10.5, 10.5, 29.0], "elements": "O Si O Si O O O O O O Si O Si O O O O Si O Si O O O Si O O Si O O O O Si Si Si O O Si O Si O O O O O O O Si Si Si O Si O Si Si O Si O O O O Si O Si Si O O O O O O Si O O Hf O O Hf Hf Hf Hf O Hf O O Hf O Hf Hf Hf Hf O Hf O O O Hf O O Hf Hf O O O O O O O O O O O Hf Hf O O O O O Hf O Hf Hf O Hf Hf O O O Hf O O O O O O O Hf O O O O O O O O Ta Ta O O Ga O O Ga O O O O O Ga O O O Ga O Ta Ta O O", "tags": "011100111010010010100100011001100000111000110001110100000111101111111011211212222112122221111221122112222122121211212221211211122221121111121211111111111111111111111111", "positions_angstrom": [[3.092, 1.121, 7.562], [0.541, 8.961, 11.347], [5.427, 6.218, 9.569], [5.88, 0.988, 13.774], [2.183, 6.984, 5.771], [3.866, 6.94, 7.812], [1.248, 1.883, 9.755], [10.437, 8.132, 10.05], [4.226, 0.38, 10.678], [9.058, 6.115, 8.48], [3.217, 9.63, 10.354], [5.565, 9.463, 7.404], [1.804, 0.98, 8.528], [0.083, 5.554, 10.44], [3.583, 2.873, 5.748], [0.832, 9.074, 6.41], [9.0, 1.391, 9.893], [8.568, 6.41, 6.97], [2.19, 10.037, 9.18], [7.041, 9.083, 7.966], [3.903, 4.361, 8.045], [10.456, 8.19, 12.617], [1.005, 6.893, 8.083], [4.42, 4.039, 6.531], [9.868, 6.897, 6.081], [1.942, 6.002, 14.596], [5.087, 1.753, 10.864], [9.535, 0.22, 5.402], [8.294, 2.97, 8.031], [1.835, 3.43, 15.114], [4.19, 8.424, 9.969], [8.001, 0.454, 5.934], [0.483, 0.132, 6.136], [3.167, 1.306, 5.957], [6.786, 10.088, 5.196], [8.024, 4.979, 6.347], [5.448, 4.648, 13.737], [4.026, 2.961, 10.634], [3.661, 4.336, 11.4], [7.524, 7.674, 7.212], [7.779, 2.079, 5.756], [0.487, 0.898, 7.583], [6.815, 8.636, 9.521], [8.214, 3.806, 10.559], [7.997, 10.326, 7.464], [5.934, 3.531, 6.738], [3.774, 6.914, 6.167], [7.912, 2.547, 9.581], [1.705, 4.544, 13.868], [2.189, 9.028, 11.475], [7.532, 3.424, 6.68], [5.831, 7.676, 11.812], [3.947, 5.738, 8.918], [5.308, 9.598, 5.807], [4.627, 8.132, 5.456], [0.841, 7.464, 6.559], [4.285, 0.281, 5.39], [6.384, 1.958, 9.868], [5.552, 1.811, 12.418], [0.086, 0.013, 11.312], [10.42, 1.484, 10.676], [4.343, 5.45, 5.703], [10.389, 6.694, 9.279], [5.618, 7.714, 10.188], [6.151, 9.947, 13.329], [1.315, 7.921, 16.442], [2.557, 4.181, 12.552], [3.112, 5.4, 10.274], [10.306, 2.682, 11.737], [1.712, 0.873, 5.325], [0.905, 6.531, 15.752], [4.296, 3.95, 14.639], [3.825, 3.11, 21.797], [4.089, 6.595, 19.663], [0.04, 8.243, 19.61], [9.026, 8.357, 23.751], [4.23, 9.915, 16.237], [10.323, 3.106, 23.38], [2.411, 8.358, 22.279], [5.075, 3.106, 23.381], [6.546, 10.106, 21.989], [6.738, 8.407, 18.446], [8.254, 1.309, 16.807], [9.075, 6.605, 21.794], [9.339, 10.191, 19.745], [9.026, 1.359, 23.751], [10.322, 6.605, 23.379], [10.324, 10.105, 23.38], [7.66, 1.356, 22.276], [8.035, 5.604, 14.679], [10.436, 5.091, 19.686], [6.828, 5.119, 18.338], [0.476, 3.273, 18.179], [9.075, 10.105, 21.794], [3.777, 8.359, 23.755], [9.223, 3.09, 19.626], [6.861, 3.937, 14.065], [3.776, 4.863, 23.756], [2.41, 4.859, 22.28], [1.695, 8.401, 18.407], [2.711, 4.728, 20.138], [0.967, 4.856, 23.802], [3.776, 1.359, 23.754], [9.026, 4.858, 23.752], [1.298, 6.608, 21.991], [6.949, 5.039, 16.342], [9.076, 3.106, 21.793], [6.219, 8.355, 23.799], [5.287, 8.53, 19.856], [6.548, 3.106, 21.991], [5.906, 9.621, 17.084], [5.074, 10.105, 23.381], [7.362, 2.912, 16.004], [7.955, 8.452, 20.192], [6.218, 1.356, 23.802], [5.201, 4.646, 19.495], [1.297, 3.106, 21.992], [1.297, 10.108, 21.991], [7.661, 4.856, 22.276], [8.066, 1.318, 20.163], [2.41, 1.357, 22.28], [9.283, 6.682, 19.788], [9.111, 3.921, 15.445], [7.66, 8.357, 22.276], [1.53, 1.513, 18.253], [7.987, 3.431, 18.097], [5.513, 6.768, 18.166], [3.825, 10.107, 21.796], [5.074, 6.605, 23.38], [6.546, 6.606, 21.989], [3.826, 6.609, 21.796], [8.077, 6.767, 18.183], [10.443, 1.391, 19.63], [0.968, 8.356, 23.804], [3.034, 3.213, 17.823], [5.414, 2.746, 16.789], [4.102, 2.929, 19.705], [2.502, 1.538, 20.03], [7.923, 4.936, 20.166], [0.968, 1.355, 23.804], [9.564, 9.817, 14.972], [6.218, 4.855, 23.802], [0.561, 10.157, 17.982], [0.73, 5.315, 16.838], [5.006, 4.784, 12.189], [9.594, 0.127, 16.607], [9.62, 4.511, 11.699], [3.32, 9.594, 18.093], [2.547, 6.511, 18.368], [0.216, 3.507, 16.23], [4.564, 1.029, 14.824], [0.206, 4.612, 13.32], [4.217, 10.032, 19.869], [0.313, 1.591, 16.373], [2.89, 1.031, 16.58], [7.692, 7.781, 14.296], [4.995, 1.19, 19.592], [2.748, 8.315, 20.199], [9.497, 8.271, 14.085], [8.553, 9.572, 17.965], [7.109, 1.489, 14.606], [9.881, 6.735, 15.11], [1.497, 4.898, 18.658], [8.429, 5.558, 12.686], [5.907, 8.096, 13.644], [3.747, 2.682, 16.014], [4.464, 8.521, 14.802], [5.82, 6.176, 14.181]]}, "structure_after_r2SCAN": {"cell_angstrom": [10.5, 10.5, 29.0], "elements": "O Si O Si O O O O O O Si O Si O O O O Si O Si O O O Si O O Si O O O O Si Si Si O O Si O Si O O O O O O O Si Si Si O Si O Si Si O Si O O O O Si O Si Si O O O O O O Si O O Hf O O Hf Hf Hf Hf O Hf O O Hf O Hf Hf Hf Hf O Hf O O O Hf O O Hf Hf O O O O O O O O O O O Hf Hf O O O O O Hf O Hf Hf O Hf Hf O O O Hf O O O O O O O Hf O O O O O O O O Ta Ta O O Ga O O Ga O O O O O Ga O O O Ga O Ta Ta O O", "tags": "011100111010010010100100011001100000111000110001110100000111101111111011211212222112122221111221122112222122121211212221211211122221121111121211111111111111111111111111", "positions_angstrom": [[3.092, 1.121, 7.562], [0.59, 8.954, 11.317], [5.445, 6.215, 9.544], [6.056, 1.0, 13.692], [2.183, 6.984, 5.771], [3.866, 6.94, 7.812], [1.268, 1.885, 9.758], [10.447, 8.133, 10.033], [4.253, 0.386, 10.661], [9.058, 6.115, 8.48], [3.251, 9.635, 10.327], [5.565, 9.463, 7.404], [1.804, 0.98, 8.528], [0.135, 5.531, 10.395], [3.583, 2.873, 5.748], [0.832, 9.074, 6.41], [9.043, 1.383, 9.884], [8.568, 6.41, 6.97], [2.202, 10.034, 9.168], [7.041, 9.083, 7.966], [3.903, 4.361, 8.045], [10.536, 8.167, 12.584], [1.005, 6.893, 8.083], [4.42, 4.039, 6.531], [9.868, 6.897, 6.081], [2.081, 6.058, 14.481], [5.144, 1.742, 10.818], [9.535, 0.22, 5.402], [8.294, 2.97, 8.031], [1.999, 3.494, 15.061], [4.226, 8.432, 9.938], [8.001, 0.454, 5.934], [0.483, 0.132, 6.136], [3.167, 1.306, 5.957], [6.786, 10.088, 5.196], [8.024, 4.979, 6.347], [5.619, 4.666, 13.645], [4.102, 2.962, 10.584], [3.761, 4.33, 11.366], [7.524, 7.674, 7.212], [7.779, 2.079, 5.756], [0.487, 0.898, 7.583], [6.841, 8.638, 9.518], [8.258, 3.795, 10.55], [7.997, 10.326, 7.464], [5.934, 3.531, 6.738], [3.774, 6.914, 6.167], [7.951, 2.533, 9.575], [1.82, 4.58, 13.806], [2.234, 9.022, 11.448], [7.532, 3.424, 6.68], [5.885, 7.677, 11.78], [3.947, 5.738, 8.918], [5.308, 9.598, 5.807], [4.627, 8.132, 5.456], [0.841, 7.464, 6.559], [4.285, 0.281, 5.39], [6.43, 1.926, 9.814], [5.661, 1.818, 12.352], [0.127, 0.004, 11.309], [10.449, 1.477, 10.687], [4.343, 5.45, 5.703], [10.392, 6.693, 9.27], [5.644, 7.709, 10.168], [6.305, 9.955, 13.258], [1.508, 7.988, 16.341], [2.679, 4.148, 12.526], [3.145, 5.405, 10.286], [10.332, 2.663, 11.762], [1.712, 0.873, 5.325], [1.078, 6.6, 15.658], [4.48, 3.957, 14.552], [4.072, 3.184, 21.684], [4.313, 6.669, 19.546], [0.265, 8.305, 19.504], [9.273, 8.431, 23.638], [4.412, 9.964, 16.15], [10.57, 3.18, 23.266], [2.658, 8.432, 22.166], [5.322, 3.18, 23.268], [6.793, 10.18, 21.876], [6.96, 8.472, 18.327], [8.453, 1.355, 16.719], [9.322, 6.679, 21.68], [9.552, 10.257, 19.632], [9.272, 1.433, 23.638], [10.569, 6.679, 23.266], [10.571, 10.179, 23.267], [7.906, 1.43, 22.163], [8.211, 5.648, 14.626], [10.673, 5.182, 19.583], [7.042, 5.186, 18.237], [0.678, 3.346, 18.097], [9.322, 10.179, 21.681], [4.024, 8.433, 23.642], [9.437, 3.154, 19.51], [7.041, 3.975, 13.977], [4.023, 4.937, 23.642], [2.657, 4.933, 22.167], [1.905, 8.466, 18.304], [2.933, 4.799, 20.023], [1.214, 4.93, 23.688], [4.023, 1.433, 23.641], [9.273, 4.932, 23.639], [1.544, 6.682, 21.877], [7.11, 5.078, 16.247], [9.323, 3.18, 21.68], [6.466, 8.429, 23.686], [5.516, 8.603, 19.739], [6.795, 3.18, 21.878], [6.109, 9.658, 16.948], [5.321, 10.179, 23.267], [7.54, 2.933, 15.91], [8.178, 8.522, 20.076], [6.465, 1.43, 23.689], [5.419, 4.72, 19.397], [1.544, 3.18, 21.879], [1.544, 10.182, 21.878], [7.908, 4.93, 22.163], [8.288, 1.388, 20.046], [2.656, 1.431, 22.167], [9.501, 6.751, 19.673], [9.281, 3.967, 15.388], [7.906, 8.431, 22.163], [1.734, 1.577, 18.162], [8.198, 3.494, 17.992], [5.732, 6.834, 18.061], [4.072, 10.181, 21.683], [5.32, 6.679, 23.266], [6.793, 6.68, 21.876], [4.073, 6.683, 21.682], [8.292, 6.829, 18.065], [10.654, 1.45, 19.514], [1.215, 8.43, 23.69], [3.224, 3.292, 17.723], [5.611, 2.786, 16.726], [4.327, 3.007, 19.594], [2.726, 1.618, 19.929], [8.151, 5.011, 20.052], [1.215, 1.429, 23.69], [9.739, 9.904, 14.852], [6.465, 4.929, 23.688], [0.781, 10.218, 17.874], [0.919, 5.39, 16.748], [5.131, 4.78, 12.11], [9.806, 0.185, 16.499], [9.68, 4.507, 11.67], [3.537, 9.656, 18.005], [2.778, 6.582, 18.248], [0.391, 3.568, 16.162], [4.754, 1.063, 14.755], [0.316, 4.644, 13.268], [4.451, 10.107, 19.756], [0.508, 1.661, 16.292], [3.079, 1.087, 16.502], [7.81, 7.814, 14.303], [5.206, 1.266, 19.46], [2.975, 8.379, 20.087], [9.593, 8.324, 14.049], [8.776, 9.622, 17.854], [7.3, 1.524, 14.492], [10.033, 6.797, 15.066], [1.717, 4.976, 18.543], [8.536, 5.624, 12.618], [6.024, 8.106, 13.606], [3.944, 2.728, 15.941], [4.582, 8.548, 14.74], [5.939, 6.194, 14.108]]}, "run_times": ["melt and quench of 2 cells with the learned potential PET-MAD, 64 runs (168 atoms): 1,980 to 5,431 s each on 4 vCPUs (AMD EPYC, Intel Xeon).", "r²SCAN relaxation, 128 runs (168 atoms): 87 to 1,129 s each on 16 vCPUs (AMD EPYC, Intel Xeon).", "HSE06 single point, 4 runs (168 atoms): 411 to 964 s each on 16 vCPUs (AMD EPYC, Intel Xeon)."]}